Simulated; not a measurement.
{"formula": "YbZr2Ru3", "space_group": "P4/mmm", "property": "Mössbauer parameters", "of": {"nucleus": "99Ru"}, "method": {"name": "r²SCAN", "program": "dft", "known_error": "In our tests its isomer shifts missed 11 measured ones by 0.06 mm/s on average, of a range of 1.9."}, "notes": ["The parameters are for atoms at rest. Velocities are for the γ ray of 89.4 keV. The coupling is eQVzz, for the excited level's tabulated quadrupole moment Q of +231 mb (Stone, IAEA, INDC(NDS)-0833, 2021). A site's number counts its element's sites in the structure's order.", "The hyperfine field rests on the calculated magnetic order, leaves out its orbital and dipolar parts, which can be as large, and isn't given as a value. In our tests on two oxides, with parallel spins, it was 0.9 and 2.9 times the measured one.", "The isomer shift is against Ru metal, from the density at the nucleus by a straight line that is fitted to the measured shifts of 11 sites. Four of those are complex ions, which we calculated in salts of our own choice. We haven't compared this nucleus's calculated couplings with measured ones.", "Spin–orbit coupling is left out, which can move the gradients at and beside Yb. In our tests it moved some heavy elements' by next to nothing, and Bi's in Bi₂Se₃ by over half.", "The gradients are those of the magnetic state, whose order, uneven filling of the orbitals or slight distortion can give a site a gradient or an asymmetry that the structure's symmetry forbids.", "A range runs over a site's atoms, which the magnetic state makes differ.", "The remaining notes are on the crystal's structure and ground state.", "r²SCAN binds trivalent Yb too weakly, by about 0.6 eV for each Yb atom beyond its usual error, and divalent YbCl₂ by 0.4, in our tests against measurement. It also puts Yb's filled 4f levels too high, which narrows the gap of a compound of divalent Yb or closes it.", "r²SCAN can give a metal moments that are too large, or that the real one lacks, and can choose the wrong order."], "caution": "The crystal's structure or ground state is in some doubt; see the notes after the results.", "structure": {"cell": {"a": 3.272, "c": 9.952}, "sites": [["Yb", "1a", 0, 0, 0], ["Zr", "2g", 0, 0, 0.3339], ["Ru", "1d", 0.5, 0.5, 0.5], ["Ru", "2h", 0.5, 0.5, 0.1829]], "relaxed_in": "r²SCAN", "starting_structure": "a guess, made by putting other elements into another crystal's structure, and relaxing or resizing it with learned potentials"}, "values": {"sites": {"Ru1": {"isomer_shift_mm_per_s": -0.09, "quadrupole_coupling_mm_per_s": -0.08, "Vzz_1e21_V_per_m2": {"from": -1.08, "to": -1.05}, "asymmetry": 0.41, "Vzz_axis": "along c (towards a neighbouring Ru)", "contact_hyperfine_field_T": null}, "Ru2": {"isomer_shift_mm_per_s": -0.1, "quadrupole_coupling_mm_per_s": 0.08, "Vzz_1e21_V_per_m2": {"from": 1.04, "to": 1.1}, "asymmetry": 0.08, "Vzz_axis": "along c", "contact_hyperfine_field_T": null}}, "mean_isomer_shift_mm_per_s": -0.1}, "ground_state": {"method": "r²SCAN", "program": "dft", "energy_above_hull_meV_per_atom": 3, "magnetic_order": "antiferromagnetic", "kind_of_order_is_decided_in_this_method": false}, "notes_on_the_results": {"notes": ["At Ru1, a coarser mesh of k-points changes the quadrupole coupling by 0.01 mm/s.", "At Ru1 the calculation gives a contact hyperfine field of size 0.0 to 0.4 T.", "At Ru2, a coarser mesh of k-points changes the quadrupole coupling by 0.02 mm/s.", "At Ru2 the calculation gives a contact hyperfine field of size 0.0 to 0.8 T.", "By Löwdin's projections, Ru1's d orbitals hold 7.44 electrons, and dxy + dx²−y² − (dxz + dyz)/2 − dz² is +0.01, with z along the axis of Vzz; Ru2's d orbitals hold 7.48 electrons, and dxy + dx²−y² − (dxz + dyz)/2 − dz² is 0.00, with z along the axis of Vzz. These counts move charge from anions to cations, so they compare only between sites with like neighbours, and to about 0.03 electron. A positive imbalance makes Vzz more positive, but uneven p orbitals, which aren't counted, often outweigh it.", "The remaining notes are on the crystal's structure and ground state.", "The magnetic order is undecided, since the lowest states are too close to rank with confidence."]}, "run_times": {"this_property": ["r²SCAN single point with electric field gradients, 2 runs (24 atoms, spin-polarised): 3.6 min (216 k-points) and 5.6 min (450 k-points) on 16 vCPUs (Intel Xeon).", "r²SCAN single point (24 atoms, 216 k-points, spin-polarised): 6.3 min on 16 vCPUs (Intel Xeon).", "Together these used 4.1 vCPU-hours."]}}